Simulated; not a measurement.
{"formula": "PdSe", "space_group": "P4_2/mbc", "property": "relaxed structure and ground state", "method": {"name": "rVV10", "program": "VASP 6.6.1", "in_general": "The crystal is relaxed with density functional theory in VASP, a plane-wave PAW code, using rVV10, a nonlocal van der Waals functional, with spin. DFT starts from a learned potential's guess (PET-MAD or PET-OMat) where that lies near the starting structure, and from the starting structure too where the guess goes far. A few collinear magnetic orders are tried wherever a moment survives, and the relaxation keeps the starting symmetry unless such an order lowers it. All this is at 0 K, for perfectly ordered crystals, without zero-point energy, spin–orbit coupling or a Hubbard U. VASP gives the energies, forces and stresses, and our own optimiser moves the atoms and the cell, with the stress corrected for the finite cutoff."}, "structure": {"cell": {"a": 11.9, "c": 7.168}, "sites": [["Pd", "8g", 0.1128, 0.6128, 0.25], ["Pd", "8h", 0.0456, 0.1288, 0], ["Pd", "8h", 0.2315, 0.3567, 0], ["Se", "8g", 0.4034, 0.9034, 0.25], ["Se", "16i", 0.1096, 0.8226, 0.2247]], "relaxed_in": "rVV10", "starting_structure": "a measured one from the Crystallography Open Database", "before_relaxation": {"space_group": "P4_2/mbc", "cell": {"a": 11.565, "c": 6.998}, "sites": [["Pd", "8g", 0.1126, 0.6126, 0.25], ["Pd", "8h", 0.0451, 0.1307, 0], ["Pd", "8h", 0.2318, 0.3578, 0], ["Se", "8g", 0.4033, 0.9033, 0.25], ["Se", "16i", 0.1101, 0.823, 0.2248]]}}, "values": {"volume_Å3_per_atom": 21.15, "density_g_per_cm3": 7.28, "formation_energy_eV_per_atom": -0.278, "band_gap_eV": 0.12, "least_direct_gap_eV": 0.26, "magnetic_order": "none"}, "measured": ["Measured at 153 K: a = 11.565 Å and c = 6.998 Å (Zeitschrift für Kristallographie - New Crystal Structures 216, 485, 2001; COD 8101145). The relaxed volume is 8.4% larger. In the measured cell, the relaxed fractional coordinates put every atom within 0.03 Å of its measured place."], "notes_on_the_results": {"notes": ["Relaxed PdSe: space group P4_2/mbc, 48 atoms in the primitive cell, 21.15 Å³ per atom, 7.28 g/cm³", "Neighbours: Pd1 has 4 Se at 2.50 Å [PdSe₄ square, angles 81 to 94°]. Pd2 has 4 Se (2 at 2.52 and 2 at 2.53 Å) and 1 Pd at 3.25 Å [PdSe₄ square, angles 80 to 102°]. Pd3 has 4 Se (2 at 2.47 and 2 at 2.52 Å) [PdSe₄ square, angles 80 to 93°]. Se1 has 4 Pd (2 at 2.47 and 2 at 2.50 Å). Se2 has 4 Pd (1 at 2.50, 2 at 2.52 and 1 at 2.53 Å).", "Formation energy: −0.278 eV per atom, from fcc Pd (space group Fm-3m, ferromagnetic in rVV10, unlike the real metal) and trigonal Se (space group P3_121).", "Magnetism: no moments survive from a start with parallel spins.", "Band gap (rVV10): 0.12 eV, indirect, from Γ to a point near k = (0.42, 0, 0.5). The least direct gap is 0.26 eV, at a point near k = (0, 0, 0.4). Here k is in the reciprocal axes of the conventional cell."]}, "run_times": {"this_calculation": ["The learned potential PET-MAD, first guess at the structure, which DFT may not use (48 atoms): 14 s on 4 vCPUs (AMD EPYC).", "VASP, rVV10 single point, 3 runs (48 atoms): from 7.8 min (24 k-points) to 11 min (32 k-points) on 32 vCPUs, summing to 29 min.", "The learned potential PET-OMat, finite-difference Hessian to precondition DFT's relaxation (48 atoms): 11 s on 4 vCPUs (Intel Xeon).", "VASP, rVV10 relaxation (48 atoms, 12 k-points, 4 steps): 19 min on 32 vCPUs (AMD EPYC).", "VASP, rVV10 single point with band energies (48 atoms, 24 k-points, bands at 54 k-points): 43 min on 32 vCPUs (AMD EPYC).", "Together these used 49 vCPU-hours."]}}